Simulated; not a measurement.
{"formula": "CsCuZn2Cl6", "space_group": "C2/c", "property": "band gap", "method": {"name": "HSE06, without phonons or spin–orbit coupling, but for the values that name the coupling", "program": "dft"}, "notes": ["Coordinates of k are in the reciprocal axes of the conventional cell.", "The remaining notes are on the crystal's structure and ground state.", "r²SCAN binds monovalent Cu in halides too weakly against divalent Cu and the metal, by 0.3 to 0.5 eV for each Cu atom in our tests against measurement. So it makes the real CuCl, CuBr and CuI unstable, and halides with less Cu too stable."], "values": {"band_gap_eV": 4.1, "gap_type": "direct", "valence_top_at": "Γ", "conduction_bottom_at": "Γ", "least_direct_gap_eV": 4.1, "band_gap_with_spin_orbit_eV": 4.08}, "structure": {"cell": {"a": 12.716, "b": 15.262, "c": 6.036, "beta": 96.26}, "sites": [["Cs", "4e", 0, 0.1189, 0.25], ["Cu", "4e", 0, 0.6577, 0.25], ["Zn", "8f", 0.1896, 0.4269, 0.1969], ["Cl", "8f", 0.1109, 0.3068, 0.036], ["Cl", "8f", 0.1371, 0.0831, 0.7769], ["Cl", "8f", 0.1287, 0.4408, 0.5459]], "relaxed_in": "r²SCAN+rVV10", "starting_structure": "a calculated one from the Alexandria database"}, "ground_state": {"method": "r²SCAN+rVV10", "program": "dft", "energy_above_hull_meV_per_atom": 57, "band_gap_eV": 2.72, "magnetic_order": "none"}, "notes_on_the_results": {"notes": ["The valence bands are as high at the zone-boundary point k = (0, 1, 0), to within 0.01 eV.", "The gap with spin–orbit coupling is HSE06's, less the 0.02 eV that the coupling takes from the gap in r²SCAN on this structure."], "on_the_method": {"known_error": "In our tests on ten ionic halides to which it gave 4 to 6 eV, HSE06 was 1.1 to 2.6 eV narrower than the measured band gap."}}, "run_times": {"this_property": ["HSE06 single point (20 atoms, 16 k-points): 26 s on 32 vCPUs (Intel Xeon).", "r²SCAN single point (20 atoms, 16 k-points): 10 s on 4 vCPUs (Intel Xeon).", "r²SCAN single point (20 atoms, 72 k-points): 14 s on 16 vCPUs (Intel Xeon).", "r²SCAN single point with band energies, 2 runs (20 atoms, 16 k-points): 10 s (bands at 18 k-points) and 22 s (bands at 67 k-points) on 16 vCPUs (Intel Xeon).", "r²SCAN+SOC single point with band energies (20 atoms, 16 k-points, with a search for the band edges over many further k-points): 23 s on 16 vCPUs (Intel Xeon).", "Together these used 33 vCPU-minutes.", "Of these, the runs added for a study of the band edges with spin–orbit coupling (methods run: r²SCAN, r²SCAN+SOC) used 19 vCPU-minutes.", "A calculation may also rest on runs that weren't added for it."]}}